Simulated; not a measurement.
{"formula": "Ac2HgO2S2", "space_group": "P-3m1", "property": "effective masses", "method": {"name": "r²SCAN+rVV10 without spin–orbit coupling or phonons, as the bare bands' conductivity masses, averaged over each edge's carriers at 300 K", "program": "The DFT code and BoltzTraP2 26.3.1", "known_error": "In our tests against HSE06 with spin–orbit coupling, r²SCAN's mean masses were 8% off for the electrons of 12 semiconductors and 13% off for the holes of nine, which were mostly too light."}, "notes": ["A carrier's mass is the harmonic mean over directions.", "The distance to the next band is the least at one k-point, among the states within 0.1 eV of the edge.", "Spin–orbit coupling on its heavy atoms can change the masses markedly.", "The remaining notes are on the crystal's structure and ground state.", "The gap in r²SCAN+rVV10 is typically 20 to 30% too narrow, by our tests."], "structure": {"cell": {"a": 4.242, "c": 11.482}, "sites": [["Hg", "1a", 0, 0, 0], ["Ac", "2d", "1/3", "2/3", 0.3624], ["O", "2d", "1/3", "2/3", 0.5792], ["S", "2c", 0, 0, 0.1994]], "relaxed_in": "r²SCAN+rVV10", "starting_structure": "a calculated one from the Alexandria database"}, "values": {"electron_mass_mₑ": 0.5, "electron_masses_by_direction_mₑ": {"in the ab plane": 0.58, "along c": 0.4}, "electron_density_of_states_mass_mₑ": 0.49, "effective_density_of_conduction_states_at_300_K_per_cm3": 8.6e+18, "conduction_bottom_at": "Γ", "distance_to_the_next_conduction_band_eV": 2.21, "hole_mass_mₑ": 1.9, "hole_masses_by_direction_mₑ": {"in the ab plane": 2.0, "along c": 1.7}, "hole_density_of_states_mass_mₑ": 3.6, "effective_density_of_valence_states_at_300_K_per_cm3": 1.7e+20, "valence_top_at": "Γ", "distance_to_the_next_valence_band_eV": 0.0}, "ground_state": {"method": "r²SCAN+rVV10", "program": "dft", "energy_above_hull_meV_per_atom": 103, "magnetic_order": "none"}, "notes_on_the_results": {"notes": ["Two bands meet at the valence top, to within 5 meV."]}, "run_times": {"this_property": ["r²SCAN+rVV10 single point with band energies, 2 runs (7 atoms, 54 k-points): 17 s (bands at 50 k-points) and 42 s (bands at 102 k-points) on 4 vCPUs (Intel Xeon).", "r²SCAN+rVV10 single point with band energies, 3 runs (7 atoms, 54 k-points): from 14 s (bands at 212 k-points) to 19 s (bands at 320 k-points) on 16 vCPUs (Intel Xeon), summing to 49 s.", "BoltzTraP2, band interpolation and Boltzmann transport (7 atoms, 5 bands, 340 irreducible k-points): 5 s on 4 vCPUs (AMD EPYC).", "Together these used 17 vCPU-minutes."]}}